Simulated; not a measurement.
{"formula": "Cs2EuNb6Br18", "space_group": "R-3", "property": "dielectric response", "method": {"name": "PBEsol+U (U = 8.8 eV on Eu) perturbation theory, at 0 K, in its magnetic order", "program": "dft", "known_error": "In our tests of PBEsol on magnetic insulators, nearly all with a U, the electronic permittivity was typically 17% above the measured one (17 crystals, whose mean errors ran from 5 to 40%), and the static one typically 15% off, mostly too high, and at worst by about 43% (19, many measured at room temperature)."}, "notes": ["The indices and the reflectance, at normal incidence, hold well below the gap and above the vibrations, and the polarisability is by Clausius and Mossotti's relation. A single permittivity is a mean over directions, and the single index and the reflectance follow from the mean electronic permittivity. The principal indices are listed lowest first, and the birefringence is their spread.", "Tensors have x along a and y in the plane of a and b, and a Born tensor is that of the atom at its site's listed position, with a row for each direction of the field. An element's sites are numbered in the structure's order.", "The listed frequencies are harmonic, at Γ and transverse, with each degenerate set given once. Stability away from Γ wasn't calculated.", "The remaining notes are on the crystal's structure and ground state.", "r²SCAN can make the volume of a compound of divalent Eu 5% too small.", "r²SCAN puts europium's filled 4f states too high, so the real gap may be much wider than r²SCAN's.", "r²SCAN+rVV10 can choose the wrong magnetic order, or give one to a crystal that really has none."], "caution": "Some of these results are doubtful; see the notes after them.", "structure": {"cell": {"a": 9.905, "c": 27.345}, "sites": [["Cs", "6c", 0, 0, 0.2771], ["Eu", "3a", 0, 0, 0], ["Nb", "18f", 0.0336, 0.1867, 0.5438], ["Br", "18f", 0.0323, 0.2608, 0.9375], ["Br", "18f", 0.0409, 0.2293, 0.3917], ["Br", "18f", 0.0608, 0.2507, 0.1658]], "relaxed_in": "r²SCAN+rVV10", "starting_structure": "a calculated one from the Open Quantum Materials Database"}, "values": {"static_permittivity": 7.99, "electronic_permittivity": 5.14, "ionic_permittivity": 2.86, "refractive_index": 2.27, "principal_refractive_indices": [2.258, 2.271, 2.271], "birefringence": 0.014, "reflectance_below_the_gap": 0.15, "electronic_polarisability_Å3_per_formula_unit": 108, "static_permittivity_tensor": [[7.88, 0, 0], [0, 7.88, 0], [0, 0, 8.23]], "electronic_permittivity_tensor": [[5.16, 0, 0], [0, 5.16, 0], [0, 0, 5.1]], "born_charges_e": [{"site": "Cs", "mean": 1.55, "tensor": [[1.54, 0.08, 0], [-0.08, 1.54, 0], [0, 0, 1.58]]}, {"site": "Eu", "mean": 3.21, "tensor": [[3.05, -0.71, 0], [0.71, 3.05, 0], [0, 0, 3.54]]}, {"site": "Nb", "mean": 1.65, "tensor": [[1.37, -0.33, -0.22], [-0.36, 2.01, 0.58], [-0.26, 0.57, 1.58]]}, {"site": "Br1", "mean": -1.34, "tensor": [[-1.66, 0.41, -0.91], [0.21, -0.99, 0.34], [-0.81, 0.43, -1.36]]}, {"site": "Br2", "mean": -0.69, "tensor": [[-0.34, 0.04, -0.18], [0.01, -0.68, 0.61], [-0.1, 0.57, -1.04]]}, {"site": "Br3", "mean": -0.68, "tensor": [[-0.19, -0.21, 0.17], [-0.14, -1.56, 0.18], [0.12, 0.09, -0.3]]}], "infrared_active_frequencies_cm-1": [45, 45, 60, 62, 68, 73, 74, 90, 93, 98, 101, 106, 121, 121, 135, 135, 161, 161, 162, 164, 211, 211, 260, 262, 265, 265], "permittivity_that_each_adds": [0.75, 0.35, 0.06, 0.25, 0.02, 0.05, 0.01, 0.02, 0.16, 0.01, 0.01, 0.05, 0.03, 0.05, 0.21, 0.38, 0.0, 0.0, 0.0, 0.0, 0.11, 0.26, 0.0, 0.02, 0.05, 0.0], "other_optical_frequencies_cm-1": [36, 37, 46, 47, 69, 71, 82, 90, 96, 98, 111, 117, 118, 119, 122, 139, 145, 150, 170, 182, 201, 229, 229, 263, 291, 294], "highest_polar_longitudinal_frequency_cm-1": 267}, "ground_state": {"method": "r²SCAN+rVV10", "program": "dft", "energy_above_hull_meV_per_atom": 0, "magnetic_order": "ferromagnetic", "kind_of_order_is_decided_in_this_method": false}, "notes_on_the_results": {"notes": ["In r²SCAN+rVV10 the gap is under 0.3 eV, so the crystal was relaxed again in PBEsol+U, with a U of 8.8 eV on Eu. These results are for that crystal, and the structure that is given is the one from which it began. The new cell is 0.3% larger, and its gap on the k-mesh is 1.14 eV.", "The least direct gap is only 1.14 eV in PBEsol+U, whose gaps are usually too narrow, so the electronic permittivity and the figures that grow with it may be too large. In our tests r²SCAN's ε∞ was 7% above measurement in GaAs, but 29% in Cu₂O, whose band edge has d states.", "Of the 2.86 that the ions add to the mean permittivity, 0.75 comes from the vibration at 45 cm⁻¹ (kinetic energy 69% Cs and 22% Br), 0.38 from that at 135 cm⁻¹ (85% Br and 11% Eu) and 0.35 from that at 45 cm⁻¹ (81% Cs and 11% Br). The polar vibrations' mean frequency, weighted by what each adds and taken over inverse squares, is 63 cm⁻¹.", "The lowest optical vibration's kinetic energy is 83% Br, and the highest one's 74% Nb and 25% Br.", "With so narrow a gap the electronic permittivity can be far off.", "The structure's symmetry forbids piezoelectricity.", "The remaining notes are on the crystal's structure and ground state.", "The magnetic order is undecided, since the lowest states are too close to rank with confidence. The spins lie 9.9 Å or more apart and hardly couple, so they would be paramagnetic at all but the lowest temperatures."]}, "run_times": {"this_property": ["PBEsol+U single point (27 atoms, 16 k-points, spin-polarised): 46 s on 4 vCPUs (Intel Xeon).", "PBEsol+U single point (27 atoms, 4×4×4 k-mesh, spin-polarised): 28 s on 16 vCPUs (Intel Xeon).", "PBEsol+U relaxation (27 atoms, 16 k-points, spin-polarised, 6 steps): 28 s on 16 vCPUs (Intel Xeon).", "PBEsol+U single point with band energies, 3 runs (27 atoms, 4×4×4 k-mesh, spin-polarised): from 40 s (bands at 15 k-points) to 65 s (bands at 35 k-points) on 16 vCPUs (Intel Xeon), summing to 2.7 min.", "PBEsol+U DFPT Γ-point phonons, permittivity and Born charges with their ground state (27 atoms, 50 k-points, further k-points of its own for the field's response, spin-polarised): 11 min on 16 vCPUs (Intel Xeon).", "Together these used 3.9 vCPU-hours."]}}